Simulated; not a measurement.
{"formula": "La3Zn8", "space_group": "Immm", "property": "relaxed structure and formation energy", "method": {"name": "r²SCAN", "program": "dft", "known_error": "On alloys and other crystals with few anions or none in our tests, it missed measured formation enthalpies by 0.05 eV per atom and volumes by 1.5% on average. Its competing phases and elements may have used any of our builds. Put on one zero, their energies agreed within 0.13 meV per atom in nine of ten, but about one magnetic run in fifty ended in another state."}, "notes": ["A learned potential took the relaxation's first steps, and DFT finished it. No distortion of lower symmetry was looked for, except any that an order of spins or orbitals brings, so the crystal may be unstable against one.", "The hull is built from a list of measured and predicted phases of these elements, in the same method. Most of those were relaxed by a learned potential and then loosely by DFT, which in a few left the potential's cell as it was.", "The states at the Fermi level are averaged over about 0.1 eV.", "A label such as La1 counts that element's sites, in the structure's order.", "The formation energy is relative to double hcp La and hcp Zn.", "Our list of phases has no other structure of this formula, so none was compared."], "caution": "Some of these results are doubtful; see the notes after them.", "values": {"formation_energy_eV_per_atom": -0.361, "energy_above_hull_meV_per_atom": 27, "cohesive_energy_eV_per_atom": 2.5, "band_gap_eV": 0.0, "states_at_fermi_level_per_eV_per_atom": 0.76, "unenhanced_sommerfeld_coefficient_mJ_per_K2_per_mol_of_atoms": 1.8, "density_g_per_cm3": 6.54, "volume_Å3_per_atom": 21.71, "magnetic_order": "ferromagnetic", "kind_of_order_is_decided_in_this_method": false, "net_moment_μB_per_formula_unit": 1.5, "dimensions_of_bonding": 3, "is_polar": false, "nearest_neighbours_Å": {"Zn–Zn": 2.52, "La–Zn": 3.25}, "neighbours": {"La1": "12 Zn (8 at 3.30 and 4 at 3.31 Å)", "La2": "14 Zn at 3.25 to 3.38 Å", "Zn1": "8 Zn (2 at 2.52, 2 at 2.59 and 4 at 3.04 Å) and 4 La (2 at 3.28 and 2 at 3.38 Å) [distorted cuboctahedron]", "Zn2": "3 Zn (2 at 2.54 and 1 at 2.59 Å) and 6 La (4 at 3.30 and 2 at 3.37 Å)", "Zn3": "3 Zn (1 at 2.53 and 2 at 2.54 Å) and 6 La (2 at 3.31 and 4 at 3.33 Å)", "Zn4": "5 Zn (2 at 2.52, 1 at 2.53 and 2 at 2.59 Å) and 4 La at 3.25 Å"}, "lowest_mixture_of_other_formulas": [{"formula": "LaZn2", "space_group": "Imma", "share_of_atoms": 0.545, "formation_energy_eV_per_atom": -0.4, "structure_is_from": "the Materials Project"}, {"formula": "LaZn4", "space_group": "Cmcm", "share_of_atoms": 0.455, "formation_energy_eV_per_atom": -0.372, "structure_is_from": "the Materials Project"}], "energy_above_that_mixture_meV_per_atom": 27}, "structure": {"cell": {"a": 4.194, "b": 4.397, "c": 25.897}, "sites": [["La", "2a", 0, 0, 0], ["La", "4j", 0.5, 0, 0.3482], ["Zn", "4i", 0, 0, 0.2508], ["Zn", "4i", 0, 0, 0.45], ["Zn", "4j", 0.5, 0, 0.0988], ["Zn", "4j", 0.5, 0, 0.1966]], "relaxed_in": "r²SCAN", "before_relaxation": {"source": "a calculated one from the Alexandria database", "space_group": "Immm", "cell": {"a": 4.078, "b": 4.473, "c": 26.591}, "sites": [["La", "2a", 0, 0, 0], ["La", "4j", 0.5, 0, 0.3495], ["Zn", "4i", 0, 0, 0.2521], ["Zn", "4i", 0, 0, 0.4504], ["Zn", "4j", 0.5, 0, 0.0974], ["Zn", "4j", 0.5, 0, 0.194]]}}, "notes_on_the_results": {"notes": ["The relaxed crystal is itself among the listed phases, one from Alexandria.", "The magnetic order is undecided, since the lowest states are too close to rank with confidence. DFT often gives a metal weak moments that the real one lacks, so this one's may not be real."]}, "run_times": {"relaxation_and_ground_state": ["The learned potential PET-MAD, first guess at the structure, which DFT may not use (11 atoms): 13 s on 4 vCPUs (AMD EPYC).", "r²SCAN single point, 3 runs (11 atoms): from 11 s (144 k-points, light settings) to 21 s (144 k-points, spin-polarised, light settings) on 4 vCPUs (AMD EPYC), summing to 52 s.", "r²SCAN single point, 7 runs (spin-polarised): from 12 s (11 atoms, 200 k-points, light settings) to 35 s (22 atoms, 200 k-points) on 16 vCPUs (AMD EPYC), summing to 2.6 min.", "r²SCAN relaxation, 3 runs (spin-polarised): from 26 s (11 atoms, 200 k-points, 5 steps) to 55 s (22 atoms, 200 k-points, 4 steps) on 16 vCPUs (AMD EPYC), summing to 2.0 min.", "r²SCAN single point with band energies (11 atoms, 400 k-points, bands at 171 k-points, spin-polarised): 28 s on 16 vCPUs (AMD EPYC).", "Together these used 86 vCPU-minutes."]}}